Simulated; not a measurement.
{"formula": "Y3MnAlS7", "space_group": "P6_3", "property": "infrared spectrum", "method": {"name": "r²SCAN, from the harmonic vibrations at Γ and the Born charges, with those charges from Berry phases, and with the electronic permittivity in HSE06", "program": "dft", "known_error": "In our tests of r²SCAN on 200 measured infrared and Raman lines of 41 crystals, half of the frequencies were within 1.6% and nine in ten within 7%, soft ones worst, but no intensity was compared with a measurement; none of those tests was on a magnet."}, "notes": ["By symmetry, the optical modes are 12E2, seen in Raman spectra alone; 11A + 11E1, seen in both Raman and infrared spectra; and 12B, seen in neither.", "Only a few kinds of bond are examined in naming a mode's motion, so it may also stretch others.", "The lines are at their harmonic, transverse frequencies. Stability away from Γ wasn't calculated. Intensities are areas, averaged over directions and for a mole of the formula as it's written. A relative one has the largest as 100, and is null where symmetry forbids the line. Brackets give the direction of the field that is absorbed. Only the main shares of the kinetic energy are given.", "The remaining notes are on the crystal's structure and ground state.", "r²SCAN can choose the wrong magnetic order, or give one to a crystal that really has none."], "caution": "Some of these results are doubtful; see the notes after them.", "structure": {"cell": {"a": 9.683, "c": 6.148}, "sites": [["Y", "6c", 0.1514, 0.3799, 0], ["Mn", "2a", 0, 0, 0.3217], ["Al", "2b", "1/3", "2/3", 0.4241], ["S", "2b", "1/3", "2/3", 0.7875], ["S", "6c", 0.0934, 0.5733, 0.2679], ["S", "6c", 0.1043, 0.2425, 0.5876]], "relaxed_in": "r²SCAN", "starting_structure": "a calculated one from the Materials Project"}, "values": {"infrared_active_lines": 22, "strongest_line_cm-1": 197, "its_intensity_km_per_mol": 1278, "total_intensity_km_per_mol": 6511, "highest_polar_longitudinal_frequency_cm-1": 499, "lines": [{"frequency_cm-1": 64, "symmetry": "A (∥ c)", "relative_intensity": 0, "raman_active": true, "kinetic_energy": "Y 81%, S 18%"}, {"frequency_cm-1": 86, "symmetry": "B", "relative_intensity": null, "raman_active": false, "kinetic_energy": "Y 87%"}, {"frequency_cm-1": 91, "symmetry": "E2", "relative_intensity": null, "raman_active": true, "kinetic_energy": "Y 77%, S 20%"}, {"frequency_cm-1": 98, "symmetry": "A (∥ c)", "relative_intensity": 0, "raman_active": true, "kinetic_energy": "Mn 63%, S 22%"}, {"frequency_cm-1": 98, "symmetry": "E1 (⊥ c)", "relative_intensity": 3, "raman_active": true, "kinetic_energy": "Y 77%"}, {"frequency_cm-1": 105, "symmetry": "E1 (⊥ c)", "relative_intensity": 1, "raman_active": true, "kinetic_energy": "Y 70%, Mn 18%"}, {"frequency_cm-1": 105, "symmetry": "E2", "relative_intensity": null, "raman_active": true, "kinetic_energy": "Y 54%, Mn 25%, S 18%"}, {"frequency_cm-1": 109, "symmetry": "B", "relative_intensity": null, "raman_active": false, "kinetic_energy": "Y 65%, S 22%"}, {"frequency_cm-1": 115, "symmetry": "E2", "relative_intensity": null, "raman_active": true, "kinetic_energy": "Y 74%, S 16%"}, {"frequency_cm-1": 133, "symmetry": "E2", "relative_intensity": null, "raman_active": true, "kinetic_energy": "Mn 44%, S 25%, Y 23%"}, {"frequency_cm-1": 137, "symmetry": "E1 (⊥ c)", "relative_intensity": 6, "raman_active": true, "kinetic_energy": "S 50%, Al 18%, Y 17%"}, {"frequency_cm-1": 158, "symmetry": "E2", "relative_intensity": null, "raman_active": true, "kinetic_energy": "S 47%, Y 26%, Al 24%"}, {"frequency_cm-1": 159, "symmetry": "B", "relative_intensity": null, "raman_active": false, "kinetic_energy": "Y 56%, Mn 27%, S 15%"}, {"frequency_cm-1": 159, "symmetry": "A (∥ c)", "relative_intensity": 14, "raman_active": true, "kinetic_energy": "S 69%, Mn 19%"}, {"frequency_cm-1": 162, "symmetry": "E1 (⊥ c)", "relative_intensity": 41, "raman_active": true, "kinetic_energy": "S 46%, Y 39%"}, {"frequency_cm-1": 172, "symmetry": "B", "relative_intensity": null, "raman_active": false, "kinetic_energy": "S 63%, Mn 28%"}, {"frequency_cm-1": 180, "symmetry": "A (∥ c)", "relative_intensity": 62, "raman_active": true, "kinetic_energy": "S 52%, Y 43%"}, {"frequency_cm-1": 186, "symmetry": "B", "relative_intensity": null, "raman_active": false, "kinetic_energy": "S 47%, Y 36%, Mn 15%"}, {"frequency_cm-1": 197, "symmetry": "E1 (⊥ c)", "relative_intensity": 100, "raman_active": true, "kinetic_energy": "S 76%, Y 23%"}, {"frequency_cm-1": 202, "symmetry": "E2", "relative_intensity": null, "raman_active": true, "kinetic_energy": "S 84%"}, {"frequency_cm-1": 203, "symmetry": "A (∥ c)", "relative_intensity": 0, "raman_active": true, "kinetic_energy": "S 72%, Y 19%"}, {"frequency_cm-1": 205, "symmetry": "A (∥ c)", "relative_intensity": 41, "raman_active": true, "kinetic_energy": "S 55%, Y 39%"}, {"frequency_cm-1": 213, "symmetry": "E2", "relative_intensity": null, "raman_active": true, "kinetic_energy": "S 81%, Y 16%"}, {"frequency_cm-1": 214, "symmetry": "E1 (⊥ c)", "relative_intensity": 48, "raman_active": true, "kinetic_energy": "S 75%"}, {"frequency_cm-1": 225, "symmetry": "A (∥ c)", "relative_intensity": 2, "raman_active": true, "kinetic_energy": "S 62%, Y 38%"}, {"frequency_cm-1": 225, "symmetry": "B", "relative_intensity": null, "raman_active": false, "kinetic_energy": "S 49%, Y 34%"}, {"frequency_cm-1": 232, "symmetry": "E1 (⊥ c)", "relative_intensity": 30, "raman_active": true, "kinetic_energy": "S 81%"}, {"frequency_cm-1": 233, "symmetry": "B", "relative_intensity": null, "raman_active": false, "kinetic_energy": "S 93%"}, {"frequency_cm-1": 235, "symmetry": "E2", "relative_intensity": null, "raman_active": true, "kinetic_energy": "S 92%"}, {"frequency_cm-1": 242, "symmetry": "E1 (⊥ c)", "relative_intensity": 5, "raman_active": true, "kinetic_energy": "S 96%"}, {"frequency_cm-1": 244, "symmetry": "E2", "relative_intensity": null, "raman_active": true, "kinetic_energy": "S 88%"}, {"frequency_cm-1": 263, "symmetry": "E1 (⊥ c)", "relative_intensity": 34, "raman_active": true, "kinetic_energy": "S 89%"}, {"frequency_cm-1": 265, "symmetry": "E2", "relative_intensity": null, "raman_active": true, "kinetic_energy": "S 93%"}, {"frequency_cm-1": 271, "symmetry": "B", "relative_intensity": null, "raman_active": false, "kinetic_energy": "S 82%"}, {"frequency_cm-1": 272, "symmetry": "A (∥ c)", "relative_intensity": 6, "raman_active": true, "kinetic_energy": "S 83%, Al 16%"}, {"frequency_cm-1": 279, "symmetry": "E2", "relative_intensity": null, "raman_active": true, "kinetic_energy": "S 95%"}, {"frequency_cm-1": 280, "symmetry": "B", "relative_intensity": null, "raman_active": false, "kinetic_energy": "S 89%"}, {"frequency_cm-1": 295, "symmetry": "A (∥ c)", "relative_intensity": 12, "raman_active": true, "kinetic_energy": "S 89%"}, {"frequency_cm-1": 302, "symmetry": "E1 (⊥ c)", "relative_intensity": 3, "raman_active": true, "kinetic_energy": "S 85%"}, {"frequency_cm-1": 303, "symmetry": "B", "relative_intensity": null, "raman_active": false, "kinetic_energy": "S 92%"}, {"frequency_cm-1": 362, "symmetry": "A (∥ c)", "relative_intensity": 3, "raman_active": true, "kinetic_energy": "S 99%"}, {"frequency_cm-1": 366, "symmetry": "B", "relative_intensity": null, "raman_active": false, "kinetic_energy": "S 97%"}, {"frequency_cm-1": 437, "symmetry": "E1 (⊥ c)", "relative_intensity": 58, "raman_active": true, "kinetic_energy": "Al 55%, S 44%", "motion": "stretches Al–S"}, {"frequency_cm-1": 453, "symmetry": "E2", "relative_intensity": null, "raman_active": true, "kinetic_energy": "Al 56%, S 43%", "motion": "stretches Al–S"}, {"frequency_cm-1": 477, "symmetry": "A (∥ c)", "relative_intensity": 39, "raman_active": true, "kinetic_energy": "Al 60%, S 40%", "motion": "stretches Al–S"}, {"frequency_cm-1": 481, "symmetry": "B", "relative_intensity": null, "raman_active": false, "kinetic_energy": "Al 62%, S 38%", "motion": "stretches Al–S"}]}, "ground_state": {"method": "r²SCAN", "program": "dft", "energy_above_hull_meV_per_atom": 12, "magnetic_order": "antiferromagnetic"}, "notes_on_the_results": {"notes": ["The field's k-mesh was a little too coarse. So HSE06's response is corrected by half of the change that PBEsol+U shows from that mesh to a converged one, since HSE06's electronic permittivity changed by about that share in our tests. Uncorrected, the mean electronic permittivity is 6.14. In our tests HSE06's electronic permittivity was 5% below the measured one in MnO, and 7 to 25% below PBEsol+U's in four oxides.", "The Born charges, as means over directions and each element's atoms, are 4.00 for Y, 2.28 for Mn, 2.64 for Al and −2.42 for S. A line's dipole needn't follow from the mean Born charges, since their principal values run from 3.33 to 4.89 for Y, from 1.93 to 2.97 for Mn and from −3.01 to −1.89 for S.", "The remaining notes are on the crystal's structure and ground state.", "Without a U, the gap in r²SCAN of a compound with moments on an open d shell can be several times too narrow."]}, "run_times": {"this_property": ["r²SCAN finite-difference Γ-point phonons with their ground state (24 atoms, 45 k-points, spin-polarised): 23 min on 16 vCPUs (AMD EPYC).", "r²SCAN single point with Berry-phase polarisation, 25 runs (24 atoms, 45 k-points, spin-polarised): 1.7 to 2.7 min each on 16 vCPUs (AMD EPYC), summing to 59 min.", "HSE06 single point (24 atoms, 12 k-points, spin-polarised): 55 s on 16 vCPUs (AMD EPYC).", "HSE06 DFPT permittivity and Born charges with their ground state (24 atoms, 12 k-points, spin-polarised): 18 min on 32 vCPUs (AMD EPYC).", "PBEsol+U single point (24 atoms, 36 k-points, spin-polarised): 29 s on 4 vCPUs (AMD EPYC).", "PBEsol+U single point (24 atoms, 96 k-points, spin-polarised): 19 s on 16 vCPUs (AMD EPYC).", "PBEsol+U single point with band energies, 3 runs (24 atoms, 96 k-points, spin-polarised): from 42 s (bands at 61 k-points) to 60 s (bands at 72 k-points) on 16 vCPUs (AMD EPYC), summing to 2.6 min.", "PBEsol+U DFPT permittivity and Born charges with their ground state (24 atoms, 12 k-points, spin-polarised): 75 s on 16 vCPUs (AMD EPYC).", "PBEsol+U DFPT permittivity and Born charges with their ground state (24 atoms, 45 k-points, 288-point k-mesh for the field's response in a reduced basis, spin-polarised): 8.1 min on 32 vCPUs (AMD EPYC).", "Together these used 37 vCPU-hours."]}}